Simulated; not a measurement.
{"formula": "CrCo3P4", "space_group": "Pm", "property": "Bader charges", "method": {"name": "r²SCAN, with Bader's analysis of the density", "program": "our DFT code", "known_error": "In our tests on over 100 crystals, our DFT code's and VASP's mean charges of an element differed by 0.01 e in the median, and by about 0.3 e at most, in perchlorates, where our DFT code's match a calculation with all the electrons."}, "notes": ["Sites are numbered by element in the order of the structure's list, and are given only where an element's atoms differ by 0.05 e or more.", "A Bader charge is not an oxidation state: in a salt it's usually smaller, and in an alloy it also counts how the atoms share the space.", "Our own script averages the atoms' charges, and gives any maximum of the density on a bond between two like atoms of a non-metal or metalloid to those atoms.", "Electrons between the atoms, as in an electride, count as an atom's unless the density has a maximum there.", "The remaining notes are on the crystal's structure and ground state.", "r²SCAN puts the magnetic metals Cr, Fe and Co too low in energy beside many of their compounds, so one that has been made can seem unstable, most of all where that element is among its competing phases."], "caution": "The crystal's structure or ground state is in some doubt; see the notes after the results.", "structure": {"cell": {"a": 5.082, "b": 3.19, "c": 5.669, "beta": 90.32}, "sites": [["Cr", "1a", 0, 0, 0], ["Co", "1a", 0.4966, 0, 0.1077], ["Co", "1b", 0.4976, 0.5, 0.5134], ["Co", "1b", 0.9989, 0.5, 0.6007], ["P", "1a", 0.182, 0, 0.3796], ["P", "1a", 0.6908, 0, 0.7262], ["P", "1b", 0.3072, 0.5, 0.8812], ["P", "1b", 0.7997, 0.5, 0.2341]], "relaxed_in": "r²SCAN", "starting_structure": "a calculated one, made by putting other elements into a structure from the Materials Project or the Crystallography Open Database and relaxing it with the learned potential PET-OMat"}, "values": {"mean_charges_e": {"Cr": 0.88, "Co": 0.23, "P": -0.39}, "charges_of_unlike_sites_e": {"P1": -0.33, "P2": -0.34, "P3": -0.44, "P4": -0.44}, "mean_basin_volumes_Å3": {"Cr": 8.8, "Co": 9.6, "P": 13.6}}, "ground_state": {"method": "r²SCAN", "program": "our DFT code", "energy_above_hull_meV_per_atom": 21, "magnetic_order": "antiferromagnetic"}, "notes_on_the_results": {"notes": ["The remaining notes are on the crystal's structure and ground state.", "Only some starts reach its moments, and DFT often gives such a metal moments that the real one lacks, so this one's may not be real."]}, "run_times": {"this_property": ["Our DFT code, r²SCAN single point with Bader charges (16 atoms, 500 k-points, spin-polarised): 3.0 min on 16 vCPUs (AMD EPYC)."]}}